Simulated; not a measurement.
{"formula": "Cs2SnGe3O9", "space_group": "P6_3/m", "property": "electric field gradients and quadrupole couplings", "method": {"name": "r²SCAN", "program": "dft", "known_error": "In our tests on 74 crystals, 83 quadrupole couplings of various elements lay typically 10% from the measured ones, and within 25% four times in five, though small ones can be far off."}, "notes": ["The gradients are for atoms at rest. Vzz is the tensor's principal value of largest size. A coupling is the size of eQVzz/h, for the isotope's tabulated quadrupole moment Q (Stone, IAEA, INDC(NDS)-0833, 2021). A site's number counts its element's sites in the structure's order.", "Spin–orbit coupling is left out, which can move the gradients at and beside Sn. In our tests it moved some heavy elements' by next to nothing, and Bi's in Bi₂Se₃ by over half.", "The remaining notes are on the crystal's structure and ground state.", "The gap in r²SCAN is typically 20 to 30% too narrow, by our tests."], "structure": {"cell": {"a": 7.316, "c": 10.511}, "sites": [["Cs", "4f", "1/3", "2/3", 0.0592], ["Sn", "2b", 0, 0, 0], ["Ge", "6h", 0.3742, 0.2336, 0.25], ["O", "6h", 0.4951, 0.076, 0.25], ["O", "12i", 0.031, 0.2466, 0.6088]], "relaxed_in": "r²SCAN", "starting_structure": "a measured one from the Crystallography Open Database"}, "values": {"sites": {"Cs": {"Vzz_1e21_V_per_m2": 12.3, "asymmetry": 0.0, "isotope": "133Cs", "quadrupole_coupling_size_MHz": 1.02, "highest_NQR_line_MHz": 0.218}, "Sn": {"Vzz_1e21_V_per_m2": -2.48, "asymmetry": 0.0}, "Ge": {"Vzz_1e21_V_per_m2": 8.87, "asymmetry": 0.79, "isotope": "73Ge", "quadrupole_coupling_size_MHz": 42.0, "highest_NQR_line_MHz": 6.64}, "O1": {"Vzz_1e21_V_per_m2": 11.5, "asymmetry": 0.53, "Vzz_axis": "at right angles to c", "isotope": "17O", "quadrupole_coupling_size_MHz": 7.13, "highest_NQR_line_MHz": 2.04}, "O2": {"Vzz_1e21_V_per_m2": 11.8, "asymmetry": 0.3, "Vzz_axis": "towards a neighbouring Ge", "isotope": "17O", "quadrupole_coupling_size_MHz": 7.31, "highest_NQR_line_MHz": 2.16}}}, "ground_state": {"method": "r²SCAN", "program": "dft", "energy_above_hull_meV_per_atom": 0, "magnetic_order": "none"}, "notes_on_the_results": {"notes": ["By Löwdin's projections, O1's p orbital along the axis of Vzz holds 1.50 electrons, and the two across it 1.78 each on average; O2's p orbital along the axis of Vzz holds 1.50 electrons, and the two across it 1.78 each on average. These counts move charge from anions to cations, so they compare only between sites with like neighbours, and to about 0.03 electron. In our tests such counts followed large changes of a gradient, but not always those of about 10%."]}, "run_times": {"this_property": ["r²SCAN single point with electric field gradients (30 atoms, 100 k-points): 9 s on 16 vCPUs (AMD EPYC).", "r²SCAN single point (30 atoms, 100 k-points): 13 s on 16 vCPUs (AMD EPYC).", "Together these used 5.9 vCPU-minutes."]}}